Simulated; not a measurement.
{"formula": "C17H13BF2N2O", "space_group": "P-1", "property": "spin–orbit splittings at the band edges", "method": {"name": "r²SCAN with spin–orbit coupling", "program": "dft", "known_error": "In our tests on 11 semiconductors with no atom heavier than tellurium, r²SCAN's split-off energies were typically 5% under the measured ones (in Carrier and Wei, arXiv:cond-mat/0403409), while its gaps are usually too narrow, and its spin splittings have had only one test against measurement (Sakano et al., arXiv:1205.3005)."}, "notes": ["The bands, and so the gap, were made self-consistent with spin–orbit coupling, with no atom moved.", "The crystal has an inversion, which with time reversal keeps every level twofold, so no band's spins are split.", "Coordinates of k are in the reciprocal axes of the conventional cell."], "caution": "The crystal's structure or ground state is in some doubt; see the notes after the results.", "values": {"r²SCAN_gap_without_the_coupling_eV": 1.93, "r²SCAN_gap_with_the_coupling_eV": 1.93, "valence_top_at": "near k = (0.46, −0.08, 0.58)", "conduction_bottom_at": "near k = (0.08, −0.29, 0.04)", "valence_spin_splitting_meV": 0, "valence_spin_splitting_coefficient_α_eV_Å": 0, "conduction_spin_splitting_meV": 0, "conduction_spin_splitting_coefficient_α_eV_Å": 0}, "structure": {"cell": {"a": 6.969, "b": 9.918, "c": 10.313, "alpha": 86.18, "beta": 70.38, "gamma": 86.04}, "sites": [["C", "2i", 0.1124, 0.2153, 0.4571], ["C", "2i", 0.1368, 0.1164, 0.3633], ["C", "2i", 0.1497, 0.3489, 0.4106], ["C", "2i", 0.1963, 0.15, 0.2217], ["C", "2i", 0.2112, 0.3838, 0.2701], ["C", "2i", 0.2181, 0.0427, 0.126], ["C", "2i", 0.2342, 0.2852, 0.1761], ["C", "2i", 0.2468, 0.5863, 0.9184], ["C", "2i", 0.2667, 0.0626, 0.9858], ["C", "2i", 0.2659, 0.4863, 0.8279], ["C", "2i", 0.2698, 0.7216, 0.8685], ["C", "2i", 0.2853, 0.9543, 0.8997], ["C", "2i", 0.3067, 0.5164, 0.6867], ["C", "2i", 0.3125, 0.7526, 0.7258], ["C", "2i", 0.3284, 0.6484, 0.6364], ["C", "2i", 0.3397, 0.9782, 0.7519], ["C", "2i", 0.3953, 0.1155, 0.6877], ["H", "2i", 0.0652, 0.1885, 0.5666], ["H", "2i", 0.1119, 0.0118, 0.398], ["H", "2i", 0.1321, 0.4262, 0.4838], ["H", "2i", 0.2134, 0.5609, 0.0269], ["H", "2i", 0.2433, 0.4877, 0.2343], ["H", "2i", 0.2467, 0.3824, 0.8665], ["H", "2i", 0.2656, 0.1883, 0.7216], ["H", "2i", 0.2865, 0.3132, 0.067], ["H", "2i", 0.2941, 0.1626, 0.9385], ["H", "2i", 0.3201, 0.4353, 0.6184], ["H", "2i", 0.3588, 0.6764, 0.5282], ["H", "2i", 0.4455, 0.1099, 0.5761], ["H", "2i", 0.4816, 0.848, 0.2826], ["B", "2i", 0.2134, 0.7951, 0.112], ["O", "2i", 0.187, 0.9203, 0.1845], ["N", "2i", 0.2545, 0.8264, 0.9535], ["N", "2i", 0.3475, 0.8811, 0.671], ["F", "2i", 0.0368, 0.7247, 0.1694], ["F", "2i", 0.3788, 0.7176, 0.1284]], "relaxed_in": "r²SCAN+rVV10", "starting_structure": "a measured one from the Crystallography Open Database"}, "ground_state": {"method": "r²SCAN+rVV10", "program": "dft", "energy_above_hull_meV_per_atom": 190, "magnetic_order": "none"}, "notes_on_the_results": {"notes": ["Without the coupling, neither edge is a threefold level that lies clear of the other bands, so no split-off energy is given.", "The remaining notes are on the crystal's structure and ground state.", "In our tests on crystals of molecules, so narrow a gap in r²SCAN+rVV10 was typically 25 to 40% narrower than HSE06's, which may itself be too narrow."]}, "run_times": {"this_property": ["r²SCAN single point, 2 runs (72 atoms): 13 s (60 k-points) and 23 s (18 k-points) on 16 vCPUs.", "r²SCAN single point with band energies, 2 runs (72 atoms, 18 k-points): 18 s (bands at 45 k-points) and 25 s (bands at 78 k-points) on 16 vCPUs (AMD EPYC).", "r²SCAN+SOC single point with band energies (72 atoms, 18 k-points, with a search for the band edges over many further k-points): 30 s on 16 vCPUs (AMD EPYC).", "Together these used 29 vCPU-minutes."]}}